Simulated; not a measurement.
{"film": "amorphous SnO₂", "guest": "Ni", "charge": "+3", "method": "Plane-wave PAW DFT in our DFT code, at Γ, in fixed periodic cells with one added atom of the guest. Many starts were proposed by a learned potential, and r²SCAN found every structure here, with a cutoff of 330 eV, coarse grids and a held total spin. Energies are single points at those structures, with a free spin and the program's search for lower electronic states, in r²SCAN, r²SCAN+rVV10 and PBEsol at 570 eV, and in HSE06 and DD-PBE0 at 510 eV. (The cutoffs are smooth, and the program's warnings quote their upper ends, 10% higher.) Another method may prefer another site, spin or path than r²SCAN's. DD-PBE0 is PBE0 with 1/ε∞ of exact exchange, here 0.23. A full shell with a wide gap was tested for a magnetic state only in r²SCAN. There is no spin–orbit coupling, and no thermal or zero-point term. A cell's highest filled and lowest empty Kohn–Sham levels are given where they lie at the guest, shifted for its images, which can put them outside the gap.", "cells": "The film is modelled by 6 periodic cells, with no surface, which were chosen from 8 for a low energy and a wide gap. First the learned potential PET-MAD-S 1.6 quenched them from the melt at a median rate of about 60 K/ps, with springs to keep hot anions from pairing. r²SCAN, in an earlier build of our DFT code, then aged each by keeping whichever of over 100 local disturbances lowered it, and r²SCAN+rVV10 relaxed it to zero stress. This record uses 2 of them.", "check_against_measurements": "This film and charge haven't been checked. In the method's main check, which it missed, singly charged ions' barriers in SiO₂ and As₂Se₃ were about a quarter too low. Six looser comparisons were from 56% too low to 31% too high, and four disputed or doubtful measurements were missed by factors of 2 to 9.", "known_errors": "Cells' barriers scatter by a median 21% of their mean. A missed chain leaves a barrier too high, and a missed site too low. Searched twice as hard from another seed, 11 barriers under 2.8 eV moved by a mean of 7% (37% at worst). Higher ones are usually too high: 11 moved by a mean of 12% (39% at worst), mostly downwards. The RPA, at r²SCAN's structures, differed from 113 full shells' barriers by a mean of 4%, and VASP's r²SCAN from 14 barriers by 1%. In cells four times as large, 9 barriers at charge +1 moved by a mean of 1.4%, and 3 other saddles weren't found again. Real films have rarer and deeper traps, and other defects, than a few small cells do.", "film_alone": {"atoms_in_a_cell": {"O": 70, "Sn": 35}, "density_g_per_cm3": 6.86, "r²SCAN_permittivity_at_Γ_as_a_median_of_three_cells": {"static": 14.66, "optical": 4.26}, "gap_at_Γ_eV": {"r²SCAN": 1.22, "r²SCAN+rVV10": 1.19, "PBEsol": 0.62, "HSE06": 2.26, "DD-PBE0": 2.8}}, "definitions": "A cell's barrier is the highest top on the lowest chain of hops found that takes the guest from its lowest site to a site at least 10 Å away, and counts from the lowest site. The search, in r²SCAN, pulled the guest from the low sites in many directions, ran elastic bands between some of them, converged the saddles that mattered, and relaxed to both sides of each. The other methods were run only at the first site and r²SCAN's one or two highest tops, so they can miss their own highest. It's that atom's own barrier, with no field and no other defect. The charge is the whole cell's, and the barrier has no correction for its images. The film's strain energy is that of its atoms as they stand, with the guest taken away, over the untouched film. Its lasting change compares the last site with the first, each emptied and relaxed. Two of the film's atoms count as bonded up to 0.33 Å over their covalent radii's sum, unless both are Si, Ge, B or P and they share two or more N, O or C neighbours. A bond is listed as broken or made only if their distance also changes by over 0.5 Å, and a metal's contacts with metals, Si or Ge aren't listed.", "this_charge's_mean_energy_over_the_stablest_at_mid-gap_eV": {"r²SCAN": 0.12, "HSE06": 0.32}, "mean_barrier_eV": {"r²SCAN": 3.26, "r²SCAN+rVV10": 3.25, "PBEsol": 3.16, "HSE06": 3.22, "DD-PBE0": 3.23}, "methods_spread_percent_of_r²SCAN's": 3, "methods_agree_on_the_cells'_order": true, "rates": {"about": "log₁₀ of the rate a second of such a move, from each method's mean barrier, with an assumed prefactor of 10¹³ a second, no field, and the film and the charge unchanged. An error of 0.2 eV is 1.5 powers of ten at 400 °C.", "100 °C": {"r²SCAN": -31.0, "r²SCAN+rVV10": -30.9, "PBEsol": -29.7, "HSE06": -30.5, "DD-PBE0": -30.6, "r²SCAN's_slowest_and_fastest_cells": [-37.5, -24.6]}, "400 °C": {"r²SCAN": -11.4, "r²SCAN+rVV10": -11.3, "PBEsol": -10.7, "HSE06": -11.1, "DD-PBE0": -11.2, "r²SCAN's_slowest_and_fastest_cells": [-15.0, -7.9]}}, "by_cell": {"cell 1": {"search": "24 paths that a learned potential proposed, 445 pulls and 27 bands met 308 sites and 85 converged saddles, in 22,641 force calls, of which the last 4,742 gained little or nothing. It had gone on from a lower site that was found after it first ended.", "barrier_eV": {"r²SCAN": 2.79, "r²SCAN+rVV10": 2.81, "PBEsol": 2.69, "HSE06": 2.76, "DD-PBE0": 2.76}, "r²SCAN": {"lowest_site": {"film's_bonds_changed": {"broken": {"Sn–O": 3}, "made": {"Sn–O": 2}}, "neighbours_Å": "O 1.82, O 1.86, O 1.86, O 1.93, O 2.02", "guest's_Bader_charge_e": 1.44, "cell's_moment_μB": 1.0, "guest's_Hirshfeld_moment_μB": 0.92, "lowest_empty_level": {"over_the_film's_valence_edge_eV": 0.48, "share_on_the_guest": 0.38}, "film's_strain_energy_eV": 3.61, "atoms_within_3.6_Å_of_the_guest_xyz": "O 1.01 1.26 0.85; O -1.07 0.04 1.52; O 1.20 0.30 -1.39; O -1.30 -0.21 -1.42; O 0.89 -1.79 0.30; Sn -0.61 2.23 1.76; Sn -0.35 0.84 -2.82; Sn 2.38 -1.46 -1.24; O -1.99 2.31 0.25; Sn 2.63 1.68 -0.43; Sn -2.77 -0.99 1.65; O 2.49 -0.74 2.23; O 3.51 -0.12 -0.17"}, "highest_top": {"distance_from_the_lowest_site_Å": 4.3, "film's_bonds_changed_since_then": {"broken": {"Sn–O": 8}, "made": {"Sn–O": 5}}, "neighbours_Å": "O 1.81, O 1.82, O 1.82, O 1.83", "guest's_Bader_charge_e": 1.36, "cell's_moment_μB": 1.0, "guest's_Hirshfeld_moment_μB": 0.89, "lowest_empty_level": {"over_the_film's_valence_edge_eV": 0.63, "share_on_the_guest": 0.4}, "film's_strain_energy_eV": 5.54, "atoms_within_3.6_Å_of_the_guest_xyz": "O -0.02 0.34 -1.78; O -1.74 0.47 0.21; O 0.64 1.12 1.29; O 1.56 -0.96 0.11; O -0.87 -2.36 0.90; Sn -1.19 2.09 1.29; Sn 1.69 -0.99 -1.91; Sn 1.77 -0.37 2.19; Sn -2.54 -1.45 0.45; O 0.04 -0.86 2.94; O -0.51 3.01 -0.43; O 2.94 1.20 -0.57; O 0.04 -1.98 -2.64; O -2.80 -1.21 -1.52; Sn -1.50 -0.62 -2.99"}, "hops": [{"top_eV": 1.85, "neighbours_at_the_top_Å": "O 1.74, O 1.79, O 1.88", "next_site_eV": 0.16, "neighbours_there_Å": "O 1.84, O 1.87, O 1.88, O 1.90, O 2.02, O 2.28", "guest_moves_Å": 3.3, "film's_largest_move_Å": 1.4, "lesser_sites_passed": 3}, {"top_eV": 2.77, "neighbours_at_the_top_Å": "O 1.80, O 1.83, O 1.87, O 1.93, O 2.22, O 2.31", "next_site_eV": 1.15, "neighbours_there_Å": "O 1.81, O 1.83, O 1.85, O 1.91, O 1.97", "guest_moves_Å": 4.1, "film's_largest_move_Å": 0.9, "lesser_sites_passed": 4}, {"top_eV": 1.92, "top_is": "the highest point of a pull or a band, as no saddle converged", "neighbours_at_the_top_Å": "O 1.79, O 1.83, O 1.88, O 1.93, O 2.16", "next_site_eV": 1.11, "neighbours_there_Å": "O 1.78, O 1.82, O 1.84, O 1.92, O 2.01", "guest_moves_Å": 0.2, "film's_largest_move_Å": 1.1}, {"top_eV": 1.99, "neighbours_at_the_top_Å": "O 1.70, O 1.81, O 1.96, O 1.96, O 2.27", "next_site_eV": 1.03, "neighbours_there_Å": "O 1.77, O 1.83, O 1.95, O 2.03, O 2.14, O 2.14", "guest_moves_Å": 2.2, "film's_largest_move_Å": 0.7, "lesser_sites_passed": 1}, {"top_eV": 2.79, "top_is": "the highest point of a pull or a band, as no saddle converged", "neighbours_at_the_top_Å": "O 1.81, O 1.82, O 1.82, O 1.83", "next_site_eV": 0.43, "neighbours_there_Å": "O 1.78, O 1.85, O 1.87, O 1.90, O 2.07", "guest_moves_Å": 5.7, "film's_largest_move_Å": 1.3, "lesser_sites_passed": 5}, {"top_eV": 2.39, "neighbours_at_the_top_Å": "O 1.95, O 2.01, O 2.03, O 2.06, O 2.20", "next_site_eV": 1.19, "neighbours_there_Å": "O 1.83, O 1.84, O 1.85, O 1.94, O 2.14", "guest_moves_Å": 5.2, "film's_largest_move_Å": 1.7, "lesser_sites_passed": 6}], "film's_bonds_changed_at_the_end": {"broken": {"Sn–O": 5}, "made": {"Sn–O": 3}}, "lasting_change_in_the_film_eV": -0.11}}, "cell 2": {"search": "9 paths that a learned potential proposed, 310 pulls and 24 bands met 263 sites and 48 converged saddles, in 18,277 force calls, of which the last 1,183 gained little or nothing.", "barrier_eV": {"r²SCAN": 3.74, "r²SCAN+rVV10": 3.69, "PBEsol": 3.62, "HSE06": 3.69, "DD-PBE0": 3.69}, "r²SCAN": {"lowest_site": {"film's_bonds_changed": {"broken": {"Sn–O": 20}, "made": {"Sn–O": 15}}, "neighbours_Å": "O 1.81, O 1.82, O 1.87, O 1.94, O 2.05", "guest's_Bader_charge_e": 1.45, "cell's_moment_μB": 1.0, "guest's_Hirshfeld_moment_μB": 0.91, "highest_filled_level": {"over_the_film's_valence_edge_eV": -0.53, "share_on_the_guest": 0.4}, "film's_strain_energy_eV": 3.7, "atoms_within_3.6_Å_of_the_guest_xyz": "O 1.71 -0.17 0.56; O 0.73 -0.77 -1.48; O -0.48 0.21 1.79; O -1.87 -0.50 -0.13; O 0.43 1.86 -0.75; O -0.24 -2.85 -0.11; Sn 1.43 0.08 2.56; Sn -2.11 -1.10 1.98; Sn 1.61 -2.61 -1.04; Sn -2.06 -2.43 -0.83; Sn 1.54 3.01 0.49; O -0.27 -2.32 2.63; O 1.77 2.01 2.31; O -0.15 1.07 -3.37; O -1.32 -1.82 -2.78; Sn 3.53 0.24 -0.57; Sn 0.38 -0.87 -3.46; O -2.49 2.41 0.94"}, "highest_top": {"distance_from_the_lowest_site_Å": 5.5, "film's_bonds_changed_since_then": {"broken": {"Sn–O": 21}, "made": {"Sn–O": 24}}, "neighbours_Å": "O 1.82, O 1.94, O 1.96, O 2.27, O 2.42", "guest's_Bader_charge_e": 1.3, "cell's_moment_μB": 1.0, "guest's_Hirshfeld_moment_μB": 1.59, "film's_strain_energy_eV": 3.53, "atoms_within_3.6_Å_of_the_guest_xyz": "O 1.50 -1.00 -0.22; O 0.11 1.36 -1.38; O -1.91 -0.16 0.41; O -0.73 2.00 0.79; O 0.68 -0.76 2.19; O -0.88 -1.62 -1.84; Sn -1.42 -0.02 2.41; O 2.13 1.70 0.70; Sn -1.81 1.94 -1.16; Sn 3.18 0.14 -0.40; Sn -2.73 -1.33 -1.16; Sn 0.91 3.15 -0.07; Sn 1.89 -2.30 1.53; O -2.65 0.44 -2.18; O 1.79 -2.85 -1.09"}, "hops": [{"top_eV": 1.01, "top_is": "the highest point of a pull or a band, as no saddle converged", "neighbours_at_the_top_Å": "O 1.78, O 1.83, O 1.89, O 1.90", "next_site_eV": 0.29, "neighbours_there_Å": "O 1.81, O 1.83, O 1.86, O 1.94, O 2.05", "guest_moves_Å": 0.0, "film's_largest_move_Å": 0.8}, {"top_eV": 2.91, "neighbours_at_the_top_Å": "O 1.83, O 1.84, O 1.86, O 1.91, O 1.93", "next_site_eV": 0.83, "neighbours_there_Å": "O 1.77, O 1.83, O 1.89, O 1.90, O 2.00", "guest_moves_Å": 3.6, "film's_largest_move_Å": 1.9, "lesser_sites_passed": 9}, {"top_eV": 3.74, "neighbours_at_the_top_Å": "O 1.82, O 1.94, O 1.96, O 2.27, O 2.42", "next_site_eV": 2.58, "neighbours_there_Å": "O 1.76, O 1.99, O 1.99, O 2.00, O 2.10, O 2.13", "guest_moves_Å": 2.5, "film's_largest_move_Å": 0.6, "lesser_sites_passed": 2}, {"top_eV": 3.38, "neighbours_at_the_top_Å": "O 1.77, O 1.85, O 1.85, O 2.19, Sn 2.73", "next_site_eV": 2.21, "neighbours_there_Å": "O 1.77, O 1.81, O 1.81, O 1.82", "guest_moves_Å": 1.4, "film's_largest_move_Å": 1.2, "lesser_sites_passed": 1}, {"top_eV": 2.87, "neighbours_at_the_top_Å": "O 1.80, O 1.80, O 1.89, O 2.01, O 2.34, O 2.46", "next_site_eV": 1.44, "neighbours_there_Å": "O 1.81, O 1.90, O 1.96, O 2.00, O 2.05, O 2.12", "guest_moves_Å": 1.7, "film's_largest_move_Å": 1.2}, {"top_eV": 2.8, "top_is": "a site with next to no barrier beside it", "neighbours_at_the_top_Å": "O 1.79, O 1.81, O 1.83, O 1.87", "next_site_eV": 1.94, "neighbours_there_Å": "O 1.78, O 1.90, O 1.93, O 1.98, O 2.00, O 2.42", "guest_moves_Å": 3.0, "film's_largest_move_Å": 1.4, "lesser_sites_passed": 3}], "film's_bonds_changed_at_the_end": {"broken": {"Sn–O": 25}, "made": {"Sn–O": 27}}, "lasting_change_in_the_film_eV": -0.06}}}, "doubts": ["Some of these results are doubtful; see the notes after them."], "notes_on_the_results": {"doubts": ["The highest top in cell 1 is the highest point of a pull or a band, as no saddle converged, so it's rough, and more often too high than too low.", "The search in cell 2 was still finding lower chains or sites near its end."]}, "run_times": ["further relaxations at one charge, in r²SCAN at the searches' cutoff, in our DFT code, 2 runs (106 atoms): 156 to 159 s each on one H100.", "a stretch of the search for hops, in r²SCAN at the searches' cutoff, in our DFT code, 6 runs (106 atoms): 858 to 3,623 s each on one H100.", "searches for saddles and their ends with a learned potential, and not DFT, 6 runs (106 atoms): 233 to 518 s each on one shared H100.", "saddles from proposed paths, in r²SCAN at the searches' cutoff, in our DFT code, 3 runs (106 atoms): 587 to 660 s each on one H100.", "bands that could complete a lower chain, in r²SCAN at the searches' cutoff, in our DFT code, 3 runs (106 atoms): 57 to 158 s each on one H100.", "relaxations of the film with the guest taken out, in r²SCAN at the searches' cutoff, in our DFT code, 3 runs (105 atoms): 166 to 559 s each on 4 vCPUs (AMD EPYC 9755).", "single points in r²SCAN, with the search for lower states, in our DFT code, 8 runs (105 to 106 atoms): 64 to 1,038 s each on 8 vCPUs (AMD EPYC 9755).", "single points in r²SCAN, then r²SCAN+rVV10, then PBEsol, with the search for lower states, in our DFT code, 5 runs (106 atoms): 203 to 847 s each on 8 vCPUs (AMD EPYC 9755, Intel Xeon 6975P-C).", "single points in HSE06, then DD-PBE0, with the search for lower states, in our DFT code, 5 runs (106 atoms): 31 to 52 s each on one H100."]}